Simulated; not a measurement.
{"formula": "CuNbO3", "space_group": "P2_1/c", "property": "Seebeck coefficient against doping and temperature", "of": {"carriers": "electrons"}, "method": {"name": "Boltzmann equation at a constant relaxation time, on HSE06's bands with spin–orbit coupling, as our own script fitted them to its levels and r²SCAN's", "program": "The DFT code and BoltzTraP2 26.3.1", "known_error": "In our tests on 16 doped crystals with gaps under 1 eV in r²SCAN, it missed 66 measured coefficients by 20 μV/K in the median, and nine in ten by under 70."}, "notes": ["BoltzTraP2 interpolated the bands from 275 k-points that symmetry leaves distinct, and misses further points near the edges by about 1 meV.", "Each mass is that of one parabolic band with as many electrons and the same conductivity or Seebeck coefficient.", "The values without an axis are for grains of all orientations side by side. In so low a symmetry the axes are the conductivity's principal ones, which are found anew at each doping and temperature.", "While one sign of carrier conducts, the coefficient depends on how the relaxation time changes with energy, and not on its length. The second set of values has scattering in proportion to the density of states, which in doped crystals missed measurements by more, nearly always falling short, and sometimes had the wrong sign.", "Doping only moves the Fermi level in the static crystal's bands, which is crude at 10²¹ per cm³. Phonon drag and polarons are left out, and whether the crystal can be so doped or so heated isn't calculated.", "The remaining notes are on the crystal's structure and ground state.", "A real form can lie above another if it is made at high pressure or temperature. DFT can also misrank two forms, as r²SCAN puts rutile above anatase, and hcp Co above bcc.", "r²SCAN binds monovalent Cu in oxides too weakly against divalent Cu and the metal, by about 0.1 eV for each Cu atom in our test against measurement. So it makes Cu₂O unstable against CuO and Cu, though the real one is stable.", "r²SCAN puts Cu's and Ag's filled d levels too high, so such a compound's gap is typically 0.8 to 1.5 eV too narrow, and can close."], "caution": "Some of these results are doubtful; see the notes after them.", "structure": {"cell": {"a": 5.65, "b": 5.115, "c": 7.685, "beta": 95.34}, "sites": [["Cu", "4e", 0.2401, 0.2302, 0.0026], ["Nb", "4e", 0.2584, 0.7321, 0.2815], ["O", "4e", 0.0527, 0.0646, 0.8079], ["O", "4e", 0.2469, 0.6215, 0.0056], ["O", "4e", 0.437, 0.0549, 0.1917]], "relaxed_in": "r²SCAN", "starting_structure": "a calculated one from the Open Quantum Materials Database"}, "values": {"net_doping_per_cm3": [1e+18, 1e+19, 1e+20, 1e+21], "seebeck_coefficient_microvolt_per_K": {"300 K": [-544, -347, -167, -78], "600 K": [-668, -471, -282, -135], "900 K": [-742, -544, -350, -176]}, "seebeck_coefficient_with_scattering_by_density_of_states_microvolt_per_K": {"300 K": [-489, -293, -115, -23], "600 K": [-577, -380, -189, -58], "900 K": [-642, -444, -251, -98]}, "seebeck_coefficient_by_axis_microvolt_per_K": {"best conducting": {"300 K": [-543, -346, -164, -75], "600 K": [-660, -463, -274, -133], "900 K": [-737, -539, -345, -175]}, "second": {"300 K": [-541, -345, -164, -68], "600 K": [-657, -459, -270, -123], "900 K": [-728, -530, -336, -164]}, "third": {"300 K": [-555, -360, -189, -103], "600 K": [-721, -524, -334, -159], "900 K": [-782, -584, -387, -194]}}, "conductivity_over_relaxation_time_1e18_per_ohm_m_s": {"300 K": [0.024, 0.24, 2.5, 25], "600 K": [0.024, 0.24, 2.4, 24], "900 K": [0.024, 0.24, 2.3, 22]}, "conductivity_over_relaxation_time_by_axis_1e18_per_ohm_m_s": {"best conducting": {"300 K": [0.035, 0.35, 3.5, 32], "600 K": [0.033, 0.33, 3.3, 31], "900 K": [0.031, 0.31, 3.1, 29]}, "second": {"300 K": [0.03, 0.3, 3.1, 27], "600 K": [0.029, 0.29, 2.9, 25], "900 K": [0.026, 0.26, 2.6, 23]}, "third": {"300 K": [0.0083, 0.083, 0.86, 15], "600 K": [0.011, 0.11, 1.2, 15], "900 K": [0.013, 0.13, 1.4, 15]}}, "undoped_seebeck_coefficient_microvolt_per_K": {"900 K": -738}, "undoped_seebeck_coefficient_with_scattering_by_density_of_states_microvolt_per_K": {"900 K": -979}, "undoped_seebeck_coefficient_by_axis_microvolt_per_K": {"best conducting": {"900 K": -518}, "second": {"900 K": -908}, "third": {"900 K": -864}}, "undoped_conductivity_over_relaxation_time_1e18_per_ohm_m_s": {"900 K": 0.00022}, "undoped_conductivity_over_relaxation_time_by_axis_1e18_per_ohm_m_s": {"best conducting": {"900 K": 0.00027}, "second": {"900 K": 0.00026}, "third": {"900 K": 0.00012}}, "undoped_carriers_of_each_sign_per_cm3": {"900 K": 7600000000000000.0}, "fermi_level_above_the_conduction_band_bottom_eV": {"300 K": [-0.1, -0.04, 0.04, 0.2], "600 K": [-0.25, -0.13, -0.01, 0.18], "900 K": [-0.44, -0.26, -0.08, 0.14]}, "conductivity_mass_in_electron_masses": {"300 K": [1.2, 1.2, 1.1, 1.1], "600 K": [1.2, 1.2, 1.2, 1.2], "900 K": [1.2, 1.2, 1.2, 1.3]}, "seebeck_mass_in_electron_masses": {"300 K": [1.5, 1.5, 1.5, 2.7], "600 K": [1.9, 1.9, 2.0, 2.6], "900 K": [2.3, 2.3, 2.3, 2.6]}, "highest_power_factor_over_relaxation_time_1e10_W_per_m_K2_s": {"300 K": 15, "600 K": 43, "900 K": 69}, "doping_at_that_power_factor_per_cm3": {"300 K": 1e+21, "600 K": 1e+21, "900 K": 1e+21}, "seebeck_coefficient_at_that_power_factor_microvolt_per_K": {"300 K": -78, "600 K": -135, "900 K": -176}, "with_a_coefficient_of_at_least_100_microvolt_per_K": {"highest_power_factor_over_relaxation_time_1e10_W_per_m_K2_s": {"300 K": 11}, "doping_at_that_power_factor_per_cm3": {"300 K": 4e+20}, "seebeck_coefficient_at_that_power_factor_microvolt_per_K": {"300 K": -101}}, "gap_of_these_bands_eV": 1.8}, "ground_state": {"method": "r²SCAN", "program": "dft", "energy_above_hull_meV_per_atom": 73, "magnetic_order": "none"}, "notes_on_the_results": {"notes": ["The bands are r²SCAN's, corrected by a fit to HSE06's own levels at 38 k-points. Near the edges the fit misses a point that is left out of it by about 6 meV, on average.", "The bands have a gap of 1.80 eV, against a gap of 0.81 eV in r²SCAN with spin–orbit coupling.", "Within 0.3 eV of their bottom, the conduction bands have minima at Γ (one valley) and at the zone-boundary point k = (0.5, 0.5, 0) (one valley, shared by 2 bands, 0.14 eV higher). Here k is in the reciprocal axes of the conventional cell. Valleys with a barrier of under 15 meV between them count as one.", "The undoped values hang on the gap, and the coefficient above all on the assumption that electrons and holes have the same relaxation time. At 900 K they hold only for a perfect crystal, since a real one's defects can outnumber so few carriers. At 900 K the coefficient can be tens of μV/K off, since the sums count no state over 18 kT from the Fermi level. At 300 and 600 K the gap is too wide for the sums to give them.", "The highest power factor is sought among the dopings of 10¹⁷ to 10²¹ per cm³ that give the coefficient the carriers' own sign, and leave the Fermi level within 0.5 eV of the gap. At 300, 600 and 900 K it is still rising at one of those limits. At 300 K its coefficient is under 100 μV/K in size, so the carriers' own conduction of heat would leave a poor thermoelectric.", "The remaining notes are on the crystal's structure and ground state.", "Another structure of this formula, a measured one (COD 1530352) in space group C2/m, lies 41 meV per atom below the crystal."]}, "run_times": {"this_property": ["r²SCAN+SOC single point with band energies, 9 runs (20 atoms, 80 k-points): from 13 s (bands at 7 k-points) to 82 s (bands at 55 k-points) on 16 vCPUs, summing to 5.7 min.", "Gaussian-process model of a hybrid's correction to the bands, 3 runs: 2 to 3 s each on 4 vCPUs (AMD EPYC), summing to 7 s.", "HSE06+SOC single point with band energies, 4 runs (20 atoms, 18 k-points, light settings): from 92 s (bands at 6 k-points) to 1.9 min (bands at 9 k-points) on 32 vCPUs (Intel Xeon), summing to 6.8 min.", "BoltzTraP2, band interpolation and Boltzmann transport (20 atoms, 21 bands, 275 irreducible k-points): 7 s on 4 vCPUs (AMD EPYC).", "BoltzTraP2, band interpolation and search for valleys (20 atoms, 21 bands, 275 irreducible k-points): 3 s on 4 vCPUs (AMD EPYC).", "Together these used 5.2 vCPU-hours."]}}